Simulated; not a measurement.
{"fragment": "Al(acac)Cl2", "formula": "AlC5H7O2Cl2", "abbreviations": {"acac": "acetylacetonate, C5H7O2"}, "face": "CoAl(110)", "about": "Part of a network of reactions for the thermal atomic layer deposition of CoAl on itself. The slab was cut from the crystal at rev-vdW-DF2's lattice (a = 2.839 Å), and is 6.2 Å thick, with its lowest 50% of atoms held and Al and Co outermost. It's the face that NiAl and RhAl have lowest in rev-vdW-DF2, and its surface energy is 5% above that of CoAl's own lowest, (210), at the middle of the film's range of chemical potentials. In rev-vdW-DF2's tests of this slab with Cl, CO and an adatom, a finer k-mesh than the energies' moved an energy of adsorption by up to 0.02 eV (0.8%), a wider cell (where the site was the same) by 0.006 eV (0.3%), and more held layers by 0.04 eV (1.9%), where the percentages are of those energies' mean size. The clean slab has no moment in rev-vdW-DF2, but r²SCAN+rVV10 has a magnetic state that is 41 meV an atom lower, which isn't used.", "method": "Plane-wave PAW DFT. rev-vdW-DF2 made the structures and vibrations, from starts that learned potentials proposed, and r²SCAN+rVV10, optB88-vdW and RPBE are single points on those structures. optB88-vdW is close kin to rev-vdW-DF2, so their agreement shows little, and RPBE has no dispersion, so it binds large fragments too weakly. A star marks what is adsorbed. Each fragment is alone in its cell on a clean face, where a film that grows is crowded and rough. Energies are electronic, with no zero-point energy unless they say so. The slab is Al56Co56, with its lowest 56 atoms held, in a cell of 1.60 nm² by 25 Å, with a dipole correction. Its k-mesh is 2×2 shifted for structures and 2×2 shifted for energies, which are extrapolated from a Gaussian smearing of 0.2 eV. Each energy had a search for lower electronic states. rev-vdW-DF2's also tested for a magnet, and the other methods have spin only where it found one. Free molecules and solids were relaxed in rev-vdW-DF2 too, in cells and meshes of their own, and each method has one cutoff for them and the slab. Atoms count as bonded within 1.22 times the sum of their covalent radii plus 0.1 Å, and hollows of different stacking aren't told apart. Wavenumbers are with the slab held still, so by the reduced mass the stretch of a bond to one of its atoms is too low, by up to about half where that atom is much the lighter.", "search": "The learned potential PET-MAD relaxed 112 starts, which were made by docking it at random sites. It then tried 96 changes to the lowest. Another learned potential relaxed 144 more starts. DFT relaxed 5 of the proposed structures. Its state came from none of those searches' starts, but from a second search or a saddle's descent.", "known_errors": ["Against 9 binding energies of H, O and small molecules on Ru, Rh and Ir, derived from measurements, the mean absolute error was 0.33 eV (29% of the mean size) in rev-vdW-DF2, 0.49 (43%) in r²SCAN+rVV10, 0.33 (29%) in optB88-vdW and 0.29 (25%) in RPBE. In rev-vdW-DF2, all of them were too strong. RPBE's error is mostly that of NH₃ and two alkanes, which it binds too weakly or not at all. In rev-vdW-DF2, 7 differences between them of over 0.2 eV (0.61 on average) were 25% off, and 100% had the right sign. So rev-vdW-DF2 missed our pass mark (0.2 eV and 25%, with differences under 50% off and 85% right in sign). Trends between faces are barely tested. No measured case had a halogen, a precursor or a large ligand, or was on Mo or a compound.", "In all 26 whole reactions that were checked against tabulated enthalpies (of metal halides, carbonyls and RuO₄), all four methods put the way from the gaseous precursor to the film too far uphill, by a mean 1.6 to 1.9 eV a molecule (47% to 57% of the mean size). Their spread doesn't show this error, and how it's shared among the steps is unknown.", "A random 75 early fragments were searched again, about three times as hard and from another seed. In rev-vdW-DF2 that found a state over 0.1 eV lower (3% of a mean formation energy) in 6 of them, by at most 0.8 eV. The larger ones among them had had about 50 to 65 starts on PET-MAD, where later ones have 112."], "first_starts_that_became_something_else_on_PET-MAD": {"Al(acac)Cl* + Cl*": 52, "AlO(CH3CCC(CH3)O)Cl2* + H*": 2, "Al(acac)* + 2 Cl*": 1, "Al(CH3C(O)CC(CH2)O)Cl2* + 2 H*": 1, "others": 2}, "adsorption_energy_eV": {"reaction": "Al(acac)Cl2(g) → Al(acac)Cl2*", "rev-vdW-DF2": -2.12, "r²SCAN+rVV10": -2.5, "optB88-vdW": -2.0, "RPBE": 0.28, "range": "2.78 eV, 161% of their mean size (0.50 eV without RPBE)", "signs": "differ, but only by RPBE's"}, "formation_energy_eV": {"reaction": "Al(solid) + 5 CH4(g) + 2 H2O(g) + 2 HCl(g) → Al(acac)Cl2* + 9.5 H2(g)", "rev-vdW-DF2": -1.02, "r²SCAN+rVV10": -0.93, "optB88-vdW": -1.33, "RPBE": 2.52, "range": "3.85 eV, 266% of their mean size (0.40 eV without RPBE)", "signs": "differ, but only by RPBE's"}, "desorption": {"about": "Whole, by detailed balance with an ideal gas, assuming that every collision sticks with no barrier, on 15 sites a nm². It may react sooner. The adsorbate's atoms vibrate harmonically on a rigid slab, with imaginary modes and those under 50 cm⁻¹ raised to that, which understates the entropy of what is loosely bound.", "°C": [200, 300, 400], "rev-vdW-DF2_zero_point_change_on_adsorbing_eV": -0.04, "free_energy_of_adsorption_at_10_Pa_eV": {"rev-vdW-DF2": [-0.58, -0.25, 0.07], "r²SCAN+rVV10": [-0.96, -0.64, -0.31], "optB88-vdW": [-0.46, -0.14, 0.18]}, "log10_rate_constant_per_s": {"rev-vdW-DF2": [-2.4, 1.5, 4.2], "r²SCAN+rVV10": [-6.5, -1.9, 1.3], "optB88-vdW": [-1.2, 2.5, 5.0], "range": [5.3, 4.4, 3.7]}, "unbound_at_this_structure_or_too_weakly_bound_for_a_rate_in": ["RPBE"]}, "in_rev-vdW-DF2": {"bonded": "Al to 2 Al and 1 Co; C to 1 Co (×3); O to 2 Al and 1 Co; O to 1 Al; Cl to 1 Co", "bonds_to_the_slab_Å": {"Al1–Co(s)": [2.31], "Al1–Al(s)": [2.79, 3.12], "C6–Co(s)": [1.99], "O7–Al(s)": [1.99, 2.02], "O7–Co(s)": [2.01], "C8–Co(s)": [2.06], "C10–Co(s)": [2.15], "O15–Al(s)": [1.99], "Cl16–Co(s)": [2.37]}, "own_bonds_Å": {"C2–C6": 1.5, "C6–O7": 1.41, "C6–C8": 1.49, "C8–C10": 1.43, "C10–C11": 1.51, "Al1–O15": 1.86, "C10–O15": 1.41, "Al1–Cl16": 2.32, "Al1–Cl17": 2.13}, "bader_charge_e": -1.34, "bader_charges_e": {"Al1": 2.19, "C2": 0.03, "C6": 0.34, "O7": -1.33, "C8": -0.17, "C10": 0.33, "C11": 0.03, "O15": -1.41, "Cl16": -0.71, "Cl17": -0.82}, "work_function_eV": {"clean": 5.01, "with_it": 4.88}, "d_band_centre_of_the_bonded_atoms_when_clean_eV": -0.72, "largest_move_of_a_slab_atom_Å": 0.2, "wavenumbers_cm-1": "48 64 88 108 128 142 164 178 187 202 219 229 242 258 270 308 326 337 374 427 441 495 510 545 558 589 767 843 873 925 985 1005 1014 1105 1129 1182 1224 1345 1359 1391 1412 1414 1430 1436 2908 2918 2961 2981 2988 3023 3039", "poses_and_their_eV_above_it_on_the_structures_mesh": [["Al to 2 Al and 1 Co; C to 1 Co (×3); O to 2 Al and 1 Co; O to 1 Al; Cl to 1 Co", 0.0], ["Al to 1 Al; C to 1 Al and 1 Co; O to 1 Al (×2); C to 1 Co (×2); Cl to 1 Co", 0.17], ["Al to 1 Al and 1 Co; C to 1 Co (×3); O to 1 Al; O to 2 Al and 1 Co; Cl to 1 Co", 0.21], ["Al to 2 Al and 1 Co; C to 1 Co (×3); O to 1 Al (×2); Cl to 1 Al and 2 Co", 0.26]], "structure_Å": "Al1 0.00 0.00 1.99; C2 0.08 4.46 2.92; H3 0.90 5.15 2.68; H4 0.49 3.47 3.15; H5 -0.45 4.84 3.82; C6 -0.88 4.38 1.77; O7 -1.21 5.63 1.19; C8 -2.14 3.60 1.86; H9 -2.96 4.09 2.42; C10 -2.06 2.17 1.97; C11 -2.98 1.42 2.91; H12 -3.99 1.84 2.86; H13 -3.03 0.35 2.68; H14 -2.59 1.51 3.93; O15 -0.73 1.71 1.96; Cl16 2.09 0.97 2.28; Cl17 -0.41 -1.06 3.79; Al(s) 1.96 -1.29 -0.06; Al(s) -0.31 1.96 0.03; Co(s) -0.35 -0.52 -0.24; Co(s) -0.32 4.41 -0.14; Al(s) -2.74 5.36 -0.05; Al(s) -0.32 6.98 -0.02; Co(s) -2.64 2.84 0.01; Co(s) 2.02 1.18 -0.08"}, "run_times": ["a search for a fragment's poses with the learned potential PET-MAD (129 atoms): 823 s on 16 vCPUs (AMD EPYC).", "relaxations with a learned potential, and not DFT (129 atoms): 33 s on one shared H100.", "rev-vdW-DF2 relaxation of a slab, 6 runs (112 to 129 atoms): 90 to 638 s each on 16 vCPUs (AMD EPYC, Intel Xeon).", "rev-vdW-DF2 single point on a slab, with a search for lower electronic states, 3 runs (112 to 129 atoms): 39 to 1,144 s each on 16 vCPUs (AMD EPYC).", "r²SCAN+rVV10 single point on a slab, with a search for lower electronic states, 2 runs (112 to 129 atoms): 229 to 299 s each on 16 vCPUs (AMD EPYC, Intel Xeon).", "optB88-vdW single point on a slab, with a search for lower electronic states, 2 runs (112 to 129 atoms): 47 to 59 s each on 16 vCPUs (AMD EPYC).", "RPBE single point on a slab, with a search for lower electronic states, 2 runs (112 to 129 atoms): 37 to 42 s each on 16 vCPUs (AMD EPYC).", "rev-vdW-DF2 force constants of an adsorbate by finite differences in the DFT code, 3 runs (129 atoms): 878 to 1,944 s each on 16 vCPUs (AMD EPYC, Intel Xeon)."]}